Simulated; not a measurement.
{"formula": "Y5AuSn3", "space_group": "P6_3/mcm", "property": "relaxed structure and formation energy", "method": {"name": "r²SCAN", "program": "dft", "known_error": "On alloys and other crystals with few anions or none in our tests, it missed measured formation enthalpies by 0.05 eV per atom and volumes by 1.5% on average. Its competing phases and elements may have used any of our builds. Put on one zero, their energies agreed within 0.13 meV per atom in nine of ten, but about one magnetic run in fifty ended in another state."}, "notes": ["A learned potential took the relaxation's first steps, and DFT finished it. No distortion of lower symmetry was looked for, except any that an order of spins or orbitals brings, so the crystal may be unstable against one.", "The values with spin–orbit coupling rest on a further run, with no atom moved and the spins started along c. All the others leave it out.", "The hull is built from a list of measured and predicted phases of these elements, in the same method. Most of those were relaxed by a learned potential and then loosely by DFT, which in a few left the potential's cell as it was.", "In our tests the cohesive energies of 22 transition metals missed by 0.4 eV per atom on average, and a compound carries its elements' errors in proportion.", "The states at the Fermi level are averaged over about 0.1 eV.", "A label such as Y1 counts that element's sites, in the structure's order.", "The formation energy is relative to hcp Y (ferromagnetic in r²SCAN, unlike the real metal; the moments lower that metal by about 40 meV per Y atom), fcc Au and grey Sn.", "Our list of phases has no other structure of this formula, so none was compared.", "r²SCAN puts grey tin, the reference for Sn, about 0.1 eV per atom too far below white tin, the metal (against the real difference in Mehl et al., arXiv:2010.07168). So a metal's formation energy can be about 0.1 eV too high for each Sn atom, as our fit to measured intermetallics also finds, with a wide scatter. That changes its energy above the hull only where elemental Sn is a competing phase."], "caution": "Some of these results are doubtful; see the notes after them.", "structure": {"cell": {"a": 9.152, "c": 6.703}, "sites": [["Y", "4d", "1/3", "2/3", 0], ["Y", "6g", 0.2644, 0, 0.25], ["Au", "2b", 0, 0, 0], ["Sn", "6g", 0.6114, 0, 0.25]], "relaxed_in": "r²SCAN", "before_relaxation": {"source": "a guess, made by putting other elements into another crystal's structure, and relaxing or resizing it with learned potentials", "space_group": "P6_3/mcm", "cell": {"a": 9.176, "c": 6.673}, "sites": [["Y", "4d", "1/3", "2/3", 0], ["Y", "6g", 0.2628, 0, 0.25], ["Au", "2b", 0, 0, 0], ["Sn", "6g", 0.6108, 0, 0.25]]}}, "values": {"formation_energy_eV_per_atom": -0.888, "energy_above_hull_meV_per_atom": 15, "cohesive_energy_eV_per_atom": 4.64, "band_gap_eV": 0.0, "states_at_fermi_level_per_eV_per_atom": 0.66, "unenhanced_sommerfeld_coefficient_mJ_per_K2_per_mol_of_atoms": 1.56, "density_g_per_cm3": 6.81, "volume_Å3_per_atom": 27.01, "magnetic_order": "ferromagnetic", "kind_of_order_is_decided_in_this_method": false, "net_moment_μB_per_formula_unit": 1.23, "formation_energy_with_spin_orbit_eV_per_atom": -0.892, "band_gap_with_spin_orbit_eV": 0.0, "states_at_fermi_level_with_spin_orbit_per_eV_per_atom": 0.62, "dimensions_of_bonding": 3, "is_polar": false, "nearest_neighbours_Å": {"Y–Au": 2.94, "Y–Sn": 3.15}, "neighbours": {"Y1": "6 Sn at 3.29 Å and 8 Y (2 at 3.35 and 6 at 3.80 Å)", "Y2": "2 Au at 2.94 Å, 5 Sn (2 at 3.15, 1 at 3.18 and 2 at 3.54 Å) and 4 Y at 3.80 Å", "Au": "6 Y at 2.94 Å and 2 Au at 3.35 Å", "Sn": "9 Y at 3.15 to 3.54 Å"}, "shortest_distances_of_other_pairs_Å": {"Sn–Sn": 3.92, "Au–Sn": 3.93}, "lowest_mixture_of_other_formulas": [{"formula": "Y4Sn3", "space_group": "I-43d", "share_of_atoms": 0.778, "formation_energy_eV_per_atom": -0.887, "structure_is_by_analogy": true}, {"formula": "YAu", "space_group": "Cmcm", "share_of_atoms": 0.222, "formation_energy_eV_per_atom": -0.957, "structure_is_from": "the Materials Project"}], "energy_above_that_mixture_meV_per_atom": 15}, "notes_on_the_results": {"notes": ["The relaxed crystal is itself among the listed phases, one built by analogy with a form of Ce₅AuSn₃.", "The magnetic order is undecided, since the lowest states are too close to rank with confidence. DFT often gives a metal weak moments that the real one lacks, so this one's may not be real."]}, "run_times": {"relaxation_and_ground_state": ["The learned potential PET-MAD, first guess at the structure, which DFT may not use (18 atoms): 12 s on 4 vCPUs (AMD EPYC).", "r²SCAN single point, 2 runs (18 atoms): 17 s (96 k-points, light settings) and 38 s (36 k-points, spin-polarised) on 4 vCPUs (AMD EPYC).", "r²SCAN single point, 15 runs: from 14 s (18 atoms, 288 k-points) to 6.0 min (36 atoms, 48 k-points, spin-polarised, light settings) on 16 vCPUs, summing to 24 min.", "r²SCAN relaxation, 2 runs (18 atoms, 96 k-points): 13 s (4 steps) and 46 s (spin-polarised, 5 steps) on 16 vCPUs (AMD EPYC).", "r²SCAN single point with band energies (18 atoms, 288 k-points, bands at 68 k-points, spin-polarised): 89 s on 16 vCPUs (AMD EPYC).", "r²SCAN single point with density of states (18 atoms, 80 k-points, 640-point k-mesh for the density of states, spin-polarised): 45 s on 16 vCPUs (AMD EPYC).", "r²SCAN+SOC single point with density of states (18 atoms, 80 k-points, 640-point k-mesh for the density of states): 2.1 min on 16 vCPUs (AMD EPYC).", "Together these used 7.8 vCPU-hours."]}}